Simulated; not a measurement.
{"property": "how strain changes a hop's barrier", "host": "bcc Ta", "formula": "Ta", "defect": "Ni on a site of Ta paired with a vacancy of Ta", "symbol": "Ni_Ta–v_Ta", "method": "Plane-wave PAW DFT, in a supercell of 128 sites with 4×4×4 k-points, Methfessel–Paxton smearing of 0.2 eV and the defect's own symmetry, at 0 K and without vibrations, dispersion or spin–orbit coupling. The starts are the lowest form and the highest saddle of the lowest path for long-range travel that a search with elastic bands had found in r²SCAN, without strain and with an older build. That path keeps the vacancy within 4.7 Å of the guest. PBEsol relaxed the atoms to 0.005 eV/Å without strain, and to 0.01 at each strain of the series. The saddle, to twice those forces, came from a minimum-mode search on 2×2×2 k-points that tested its curvature and order once but not its ends, and was mostly followed by relaxations across that mode and our own Newton steps along it. r²SCAN and RPBE each moved the atoms again, without strain. Each method has its own lattice and elastic constants, and its cutoff's middle is 390 eV in PBEsol, 570 eV in r²SCAN and 390 eV in RPBE. Each relaxed cell was searched for lower electronic states of that symmetry. A strained one starts from the unstrained structure and magnetic order, so another form may come lower under strain. Dipoles come from the stress less the perfect supercell's, averaged over the defect's own symmetry.", "known_error": "This kind missed its check against measurements. The main methods missed five measured migration volumes, all small and four of them in metals, by 93% of their mean size on average, and one in its sign. PBEsol came within 15% on average of ten activation volumes of diffusion in Cu, Ag, Au and Al, but those are mostly the vacancy's formation. Five interstitials' anisotropies at rest in bcc metals came within 4% on average, though four were measured only as one range. No compound or saddle's anisotropy was checked. The k-mesh suits the barrier and the migration volume, in which its error mostly cancels, but is coarse for each state's own relaxation volume and dipole. ", "definitions": "Strain and stress are positive in tension. The conventional cell's a lies along x and its b in the plane of x and y, and tensors are listed as xx, yy, zz, yz, xz and xy. The elastic dipole is minus the formation energy's slope in the strain, with the atoms' chemical potentials fixed. The relaxation volume is that energy's slope in the pressure, where 1 Å³ is 6.24 meV/GPa. It's the crystal's change of volume at a fixed number of sites. An atom's listed neighbours are only its nearest, and may leave out bonds that are over about a tenth longer. So these volumes and the series leave out the new site that a vacancy's atom may take elsewhere, which its formation volume and enthalpy would include. The barrier is the saddle's energy over the lowest form's, which needn't lie beside it, and leaves out the defect's formation. The migration dipole is the saddle's less the mean over the lowest form's orientations, and a positive migration volume means that pressure raises the barrier. Under biaxial strain the crystal is a film on the named plane with a free face, and under uniaxial stress a bar along the named direction with free sides, both by linear elasticity. Slopes are for the printed orientation under each equivalent plane or direction. The series takes at each sign the one that lowers the energy most, as if the defect could turn, and does so for the form and the saddle separately, so it gives the easiest copy of this hop, which needn't be enough for long-range travel. The barrier's slopes hold only while a strain splits the lowest form's orientations by less than kT.", "notes": [], "host_crystal": {"space_group": "Im-3m", "a_b_c_Å": {"PBEsol": [3.281, 3.281, 3.281], "r²SCAN": [3.304, 3.304, 3.304], "RPBE": [3.339, 3.339, 3.339]}, "volume_per_atom_Å3": {"PBEsol": 17.65, "r²SCAN": 18.04, "RPBE": 18.61}, "bulk_modulus_GPa": {"PBEsol": 206, "r²SCAN": 201, "RPBE": 186}, "elastic_constants_in_PBEsol_GPa": {"C11": 286, "C12": 166, "C44": 77}}, "lowest_form": {"structure_in_PBEsol": {"point_group_within_0.04_Å": "4mm", "in_words": "One Ni has 8 Ta at 2.76 to 2.78 Å, and lies on a site of Ta, which in the perfect crystal has 8 neighbours at a mean 2.84 Å. A site of Ta, which in the perfect crystal has 8 neighbours at a mean 2.84 Å, is empty, with 8 Ta at 2.68 to 2.69 Å from its middle.", "nearest_atoms_Å": ["Ni -1.67 0.00 0.00", "Ta 3.21 1.55 -1.55", "Ta 3.21 1.55 1.55", "Ta 3.21 -1.55 -1.55", "Ta 3.21 -1.55 1.55", "Ta 0.08 1.53 -1.53", "Ta 0.08 1.53 1.53", "Ta 0.08 -1.53 -1.53", "Ta 0.08 -1.53 1.53", "Ta -3.21 -1.62 -1.62", "Ta -3.21 -1.62 1.62", "Ta -3.21 1.62 -1.62", "Ta -3.21 1.62 1.62"]}, "Bader_charges_and_volumes_in_PBEsol": "Ni -0.93 e and 16.0 Å³", "elastic_dipole_eV": {"PBEsol": [-19.1, -20.0, -20.0, 0.0, 0.0, 0.0], "r²SCAN": [-19.6, -20.2, -20.2, 0.0, 0.0, 0.0], "RPBE": [-17.9, -18.4, -18.4, 0.0, 0.0, 0.0]}, "relaxation_volume_Å3": {"PBEsol": -15.3, "r²SCAN": -16.0, "RPBE": -15.7}}, "saddle": {"structure_in_PBEsol": {"point_group_within_0.04_Å": "-3m", "in_words": "One Ni lies between the sites, with 6 Ta at 2.69 Å. A site of Ta, which in the perfect crystal has 8 neighbours at a mean 2.84 Å, is empty, with 7 Ta at 2.65 to 2.77 Å from its middle. A second has the same distances.", "nearest_atoms_Å": ["Ni 0.00 0.00 0.00", "Ta -2.35 -2.35 -0.71", "Ta 2.35 -0.71 -2.35", "Ta 2.35 2.35 0.71", "Ta 0.71 -2.35 2.35", "Ta -0.71 2.35 -2.35", "Ta -2.35 0.71 2.35", "Ta 2.47 -0.75 0.75", "Ta -2.47 0.75 -0.75", "Ta -0.75 2.47 0.75", "Ta 0.75 0.75 2.47", "Ta 0.75 -2.47 -0.75", "Ta -0.75 -0.75 -2.47", "Ta -2.39 -2.39 2.39", "Ta 2.39 2.39 -2.39"]}, "Bader_charges_and_volumes_in_PBEsol": "Ni -0.67 e and 16.9 Å³", "elastic_dipole_eV": {"PBEsol": [-16.5, -16.5, -16.5, -0.8, -0.8, 0.8], "r²SCAN": [-16.8, -16.8, -16.8, -1.3, -1.3, 1.3], "RPBE": [-15.2, -15.2, -15.2, -0.9, -0.9, 0.9]}, "relaxation_volume_Å3": {"PBEsol": -12.8, "r²SCAN": -13.4, "RPBE": -13.1}}, "hop": {"largest_moves_between_its_ends": "Ni by (1.8, 1.8, -1.8) Å", "barrier_eV": {"PBEsol": 1.39, "r²SCAN": 1.48, "RPBE": 1.27}, "migration_dipole_eV": {"PBEsol": [3.2, 3.2, 3.2, -0.8, -0.8, 0.8], "r²SCAN": [3.2, 3.2, 3.2, -1.3, -1.3, 1.3], "RPBE": [3.0, 3.0, 3.0, -0.9, -0.9, 0.9]}, "migration_volume_Å3": {"PBEsol": 2.5, "r²SCAN": 2.6, "RPBE": 2.6}, "slopes_of_the_barrier": {"meV_per_%_of_biaxial_strain": {"(1 1 0), (1 0 -1), (0 1 -1)": {"PBEsol": -14, "r²SCAN": -5, "RPBE": -11}, "(1 -1 0), (1 0 1), (0 1 1)": {"PBEsol": -46, "r²SCAN": -57, "RPBE": -49}}, "meV_per_%_of_strain_under_uniaxial_stress": {"[1 0 0], [0 1 0], [0 0 1]": {"PBEsol": -8, "r²SCAN": -8, "RPBE": -7}}}, "classical_rates_with_an_assumed_prefactor_of_1e13_per_s": {"at_400_°C": {"log10_of_hops_per_s": {"PBEsol": 2.6, "r²SCAN": 1.9, "RPBE": 3.5}, "factor_at_1_GPa_of_pressure": {"PBEsol": 0.77, "r²SCAN": 0.76, "RPBE": 0.76}, "range_of_the_methods_in_decades": 1.6}}}, "agreement_of_the_methods": "Each of the defect's volumes and slopes has 3 methods. Of the 6 that aren't close to zero, they agree on every sign, and their range is a median 8% of the largest size.", "series_in_PBEsol": {"hydrostatic_pressure": {"volume_change_%": [-1.5, 0.0, 1.5], "pressure_GPa": [3.18, 0.0, -3.0], "lowest_form": {"mean_distance_from_Ni_to_its_8_nearest_Ta_Å": [2.755, 2.771, 2.788], "mean_distance_from_an_empty_site_of_Ta_to_its_neighbours_Å": [2.665, 2.682, 2.7]}, "saddle": {"mean_distance_from_Ni_to_its_6_nearest_Ta_Å": [2.677, 2.692, 2.707], "mean_distance_from_an_empty_site_of_Ta_to_its_neighbours_less_any_that_has_left_its_site_Å": [2.695, 2.712, 2.73]}, "barrier_eV": [1.442, 1.394, 1.347]}, "biaxial_strain_on_(1 1 0)_unless_another_is_named": {"strain_%": [-2.0, -1.0, 0.0, 1.0, 2.0], "stress_GPa": [-6.45, -3.11, 0.0, 2.81, 5.25], "volume_change_per_unit_strain": 0.96, "lowest_form": {"plane": ["(1 1 0)", "(1 1 0)", null, "(0 1 -1)", "(0 1 -1)"], "mean_distance_from_Ni_to_its_8_nearest_Ta_Å": [2.749, 2.761, 2.771, 2.783, 2.792], "mean_distance_from_an_empty_site_of_Ta_to_its_neighbours_Å": [2.656, 2.67, 2.682, 2.695, 2.707]}, "saddle": {"plane": ["(1 1 0)", "(1 1 0)", null, "(1 -1 0)", "(1 -1 0)"], "mean_distance_from_Ni_to_its_6_nearest_Ta_Å": [2.654, 2.673, 2.692, 2.691, 2.69], "mean_distance_from_an_empty_site_of_Ta_to_its_neighbours_less_any_that_has_left_its_site_Å": [2.672, 2.692, 2.712, 2.715, 2.714]}, "barrier_eV": [1.374, 1.399, 1.394, 1.344, 1.269]}, "uniaxial_stress_along_[1 0 0]_unless_another_is_named": {"strain_%": [-1.0, 0.0, 1.0], "stress_GPa": [-1.66, 0.0, 1.61], "volume_change_per_unit_strain": 0.26, "lowest_form": {"direction": ["[0 1 0]", null, "[1 0 0]"], "mean_distance_from_Ni_to_its_8_nearest_Ta_Å": [2.769, 2.771, 2.776], "mean_distance_from_an_empty_site_of_Ta_to_its_neighbours_Å": [2.68, 2.682, 2.687]}, "saddle": {"mean_distance_from_Ni_to_its_6_nearest_Ta_Å": [2.689, 2.692, 2.695], "mean_distance_from_an_empty_site_of_Ta_to_its_neighbours_less_any_that_has_left_its_site_Å": [2.709, 2.712, 2.715]}, "barrier_eV": [1.407, 1.394, 1.393]}}, "run_times": ["PBEsol relaxation and search for lower states of the perfect supercell, in the DFT code (128 atoms): 106 s on 32 vCPUs (AMD EPYC).", "PBEsol relaxation and search for lower states, in the DFT code (127 atoms): 568 s on 32 vCPUs (AMD EPYC).", "PBEsol relaxations and searches for lower states under strain of the perfect supercell, in the DFT code, 6 runs (128 atoms): 295 to 1,106 s each on 32 vCPUs (AMD EPYC, Intel Xeon).", "PBEsol relaxations and searches for lower states under strain, in the DFT code, 3 runs (127 atoms): 1,456 to 2,897 s each on 32 vCPUs (AMD EPYC, Intel Xeon).", "PBEsol saddle search, in the DFT code (127 atoms): 2,228 s on 32 vCPUs (Intel Xeon).", "PBEsol saddle search and search for lower states, in the DFT code (127 atoms): 712 s on 32 vCPUs (AMD EPYC).", "PBEsol saddle searches and searches for lower states under strain, in the DFT code, 3 runs (127 atoms): 1,051 to 5,086 s each on 32 vCPUs (AMD EPYC, Intel Xeon).", "r²SCAN relaxation and search for lower states of the perfect supercell, in the DFT code (128 atoms): 339 s on 32 vCPUs (AMD EPYC).", "r²SCAN relaxation and search for lower states, in the DFT code (127 atoms): 1,146 s on 32 vCPUs (AMD EPYC).", "r²SCAN saddle search and search for lower states, in the DFT code (127 atoms): 1,452 s on 32 vCPUs (AMD EPYC).", "RPBE relaxation and search for lower states of the perfect supercell, in the DFT code (128 atoms): 99 s on 32 vCPUs (AMD EPYC).", "RPBE relaxation and search for lower states, in the DFT code (127 atoms): 637 s on 32 vCPUs (Intel Xeon).", "RPBE saddle search and search for lower states, in the DFT code (127 atoms): 1,532 s on 32 vCPUs (Intel Xeon)."]}